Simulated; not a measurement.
{"formula": "Ba4BiSbO", "space_group": "I4mm", "property": "refractive index and optical absorption", "method": {"name": "r²SCAN+rVV10 by independent particles, moved to HSE06's gap, without excitons, local fields, phonons or spin–orbit coupling", "program": "dft", "known_error": "In our tests on 54 crystals with direct gaps over 1.2 eV, it missed the refractive index measured below the gap by 3% on average, while Abbe numbers were about a quarter too high, and absorption near the edge was often only half the measured."}, "notes": ["If p, d or f levels of Bi and Sb form a band edge, spin–orbit coupling mixes them, which can shrink the spread between polarisations.", "The onsets share the error of HSE06's gap. In our tests on 56 compounds of Tl, Pb or Bi, HSE06 without spin–orbit coupling missed the measured gap by 0.5 eV on average, and was usually too wide.", "Coordinates of k are in the reciprocal axes of the conventional cell.", "The remaining notes are on the crystal's structure and ground state.", "The ground state's two gaps alone don't show whether spin–orbit coupling has inverted the bands.", "Without spin–orbit coupling, the gap in r²SCAN+rVV10 of a compound of Pb, Bi or Po can be far wider than the real one, as it is in PbTe and Bi₂Te₃.", "With spin–orbit coupling a gap in r²SCAN+rVV10 is usually too narrow, unless the bands are inverted, so it needn't be nearer the real one than the gap without."], "caution": "Some of these results are doubtful; see the notes after them.", "structure": {"cell": {"a": 5.237, "c": 18.701}, "sites": [["Ba", "2a", 0, 0, 0], ["Ba", "2a", 0, 0, 0.3462], ["Ba", "4b", 0, 0.5, 0.1625], ["Bi", "2a", 0, 0, 0.8028], ["Sb", "2a", 0, 0, 0.5291], ["O", "2a", 0, 0, 0.1426]], "relaxed_in": "r²SCAN+rVV10", "starting_structure": "a calculated one, made by putting other elements into a structure from the Materials Project or the Crystallography Open Database and relaxing it with the learned potential PET-OMat"}, "values": {"refractive_index_at_long_wavelengths": 2.9, "electronic_permittivity": 8.38, "refractive_index_at_589_nm": 3.53, "refractive_index_at_589_nm_by_polarisation": {"across c": 3.36, "along c": 3.84}, "birefringence_at_long_wavelengths": 0.055, "birefringence_at_589_nm": 0.479, "abbe_number": null, "onset_of_direct_absorption_at_1_per_μm_eV": 1.15, "onset_above_band_gap_eV": 0.03, "onset_of_direct_absorption_at_10_per_μm_eV": 2.03, "direct_absorption_at_589_nm_per_μm": 12, "efficiency_of_an_ideal_solar_cell_0.5_μm_thick_by_direct_absorption_percent": 31.8}, "ground_state": {"method": "r²SCAN+rVV10", "program": "dft", "energy_above_hull_meV_per_atom": 0, "magnetic_order": "none"}, "notes_on_the_results": {"notes": ["Every transition is moved up by 0.23 eV, which makes the least direct gap 1.12 eV, as in HSE06. That is also its band gap.", "The transition across r²SCAN+rVV10's least direct gap, at the zone-boundary point k = (0, 0, 1), is allowed: its Kane energy 2|p|²/m is 2.96 eV, as a mean over polarisations (4.4 across c and 0.00 along c). That is summed over the 2 transitions within about 0.03 eV of the lowest.", "Some polarisation reaches 1 per μm at 1.13 eV, and at 1.74 eV all of them do, a spread of 0.61 eV. By axis, it is first reached at 1.13 eV across c and 1.74 eV along c.", "Up to 8 eV, the mean ε₂, smoothed, has a peak of 10 at 2.7 eV.", "Light of 589 nm lies above the direct gap, so the index there is the real part of a complex one, which we haven't tested and which can change fast with the wavelength. The mean index rises by 0.2835 from 656 to 486 nm, for an Abbe number of 8.9, which doesn't count, since the crystal absorbs at or near those wavelengths.", "Sunlight (AM1.5G) offers 43.7 mA/cm² above the band gap of 1.12 eV, of which a film 500 nm thick on a mirror, with no reflection at its front, absorbs 41.7. With only the radiative loss of a perfect absorber with that gap, a film's efficiency would be 31.8%.", "Spin–orbit coupling, which is left out, narrows the least direct gap by 0.42 eV, and may move the onsets by as much. A solar cell's efficiency could be far from this one.", "Spin–orbit coupling may invert these bands, which would make this spectrum's edge false."]}, "run_times": {"this_property": ["HSE06 single point with band energies (7 atoms, 75 k-points, bands at 2 k-points): 17 s on 16 vCPUs (AMD EPYC).", "r²SCAN+rVV10 single point with independent-particle optics, 2 runs (7 atoms, 147 k-points): 33 s (1 k-point for the optics, 33 empty bands) and 5.8 min (64 empty bands) on 4 vCPUs (AMD EPYC).", "Together these used 30 vCPU-minutes."]}}